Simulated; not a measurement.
{"fragment": "Hf(HN(CH3)2)(N(CH3)2)2CpN", "formula": "HfC11H24N4", "abbreviations": {"Cp": "cyclopentadienyl, C5H5"}, "face": "HfN(100)", "about": "Part of a network of reactions for the thermal atomic layer deposition of HfN on itself. The slab was cut from the crystal at rev-vdW-DF2's lattice (a = 4.529 Å), and is 6.9 Å thick, with its lowest 50% of atoms held and Hf and N outermost. In rev-vdW-DF2 it had the lowest surface energy of 6 endings with the film's own formula, of 6 low-index faces that aren't polar, each in its smallest cell. In rev-vdW-DF2's tests of this slab with Cl, CO and an adatom, a finer k-mesh than the energies' moved an energy of adsorption by up to 0.02 eV (1.1%), a wider cell (where the site was the same) by 0.01 eV (0.6%), and more held layers by 0.07 eV (3.0%), where the percentages are of those energies' mean size. Its low work function can bring the program's warning of density in the vacuum, but 7.5 Å more vacuum moved the energies of NH₃, NH₂ and Br by at most 0.001 eV (0.1% of their binding). Vibrations are taken on a rigid slab, so by the reduced mass the stretch of a bond to one of its N, other than H's, can be a quarter or more too low.", "method": "Plane-wave PAW DFT. rev-vdW-DF2 made the structures and vibrations, from starts that learned potentials proposed, and r²SCAN+rVV10, optB88-vdW and RPBE are single points on those structures. optB88-vdW is close kin to rev-vdW-DF2, so their agreement shows little, and RPBE has no dispersion, so it binds large fragments too weakly. A star marks what is adsorbed. Each fragment is alone in its cell on a clean face, where a film that grows is crowded and rough. Energies are electronic, with no zero-point energy unless they say so. The slab is Hf60N60, with its lowest 60 atoms held, in a cell of 1.54 nm² by 27.5 Å, with a dipole correction. Its k-mesh is 2×2 shifted for structures and 3×3 shifted for energies, which are extrapolated from a Gaussian smearing of 0.2 eV. Each energy had a search for lower electronic states. rev-vdW-DF2's also tested for a magnet, and the other methods have spin only where it found one. Free molecules and solids were relaxed in rev-vdW-DF2 too, in cells and meshes of their own, and each method has one cutoff for them and the slab. Atoms count as bonded within 1.22 times the sum of their covalent radii plus 0.1 Å, and hollows of different stacking aren't told apart. Wavenumbers are with the slab held still, so by the reduced mass the stretch of a bond to one of its atoms is too low, by up to about half where that atom is much the lighter.", "search": "The learned potential PET-MAD relaxed 112 starts, which were made by docking it at random sites. It then tried 96 changes to the lowest. Another learned potential relaxed 144 more starts. DFT relaxed 4 of the proposed structures.", "known_errors": ["Against 9 binding energies of H, O and small molecules on Ru, Rh and Ir, derived from measurements, the mean absolute error was 0.33 eV (29% of the mean size) in rev-vdW-DF2, 0.49 (43%) in r²SCAN+rVV10, 0.33 (29%) in optB88-vdW and 0.29 (25%) in RPBE. In rev-vdW-DF2, all of them were too strong. RPBE's error is mostly that of NH₃ and two alkanes, which it binds too weakly or not at all. In rev-vdW-DF2, 7 differences between them of over 0.2 eV (0.61 on average) were 25% off, and 100% had the right sign. So rev-vdW-DF2 missed our pass mark (0.2 eV and 25%, with differences under 50% off and 85% right in sign). Trends between faces are barely tested. No measured case had a halogen, a precursor or a large ligand, or was on Mo or a compound.", "In all 26 whole reactions that were checked against tabulated enthalpies (of metal halides, carbonyls and RuO₄), all four methods put the way from the gaseous precursor to the film too far uphill, by a mean 1.6 to 1.9 eV a molecule (47% to 57% of the mean size). Their spread doesn't show this error, and how it's shared among the steps is unknown.", "A random 75 early fragments were searched again, about three times as hard and from another seed. In rev-vdW-DF2 that found a state over 0.1 eV lower (3% of a mean formation energy) in 6 of them, by at most 0.8 eV. The larger ones among them had had about 50 to 65 starts on PET-MAD, where later ones have 112."], "first_starts_that_became_something_else_on_PET-MAD": {"Hf(N(CH3)2)2CpN* + HN(CH3)2*": 20, "Hf(cyclo[CH(N)CHCHCHCH])(HN(CH3)2)(N(CH3)2)2*": 19, "Hf(HN(CH3)2)(N(CH3)2)CpN* + N(CH3)2*": 11, "Hf(CH3N(CH3)N)(HN(CH3)2)(N(CH3)2)(Cp)*": 9, "others": 16}, "formation_energy_eV": {"reaction": "Hf(solid) + 11 CH4(g) + 4 NH3(g) → Hf(HN(CH3)2)(N(CH3)2)2CpN* + 16 H2(g)", "rev-vdW-DF2": 5.45, "r²SCAN+rVV10": 5.85, "optB88-vdW": 4.64, "RPBE": 10.9, "range": "6.26 eV, 93% of their mean size (1.21 eV without RPBE)", "signs": "agree"}, "in_rev-vdW-DF2": {"bonded": "Hf to 4 Hf and 1 N; N to 1 Hf (×3); C to 1 Hf", "bonds_to_the_slab_Å": {"Hf1–N(s)": [2.22], "Hf1–Hf(s)": [3.05, 3.26, 3.32, 3.48], "N16–Hf(s)": [2.33], "N25–Hf(s)": [2.34], "C34–Hf(s)": [2.71], "N40–Hf(s)": [1.99]}, "own_bonds_Å": {"Hf1–N6": 2.51, "C2–N6": 1.47, "N6–C8": 1.47, "Hf1–N16": 2.32, "C12–N16": 1.47, "N16–C17": 1.47, "Hf1–N25": 2.35, "C21–N25": 1.47, "N25–C26": 1.47, "Hf1–C32": 2.83, "C30–C32": 1.4, "C32–C34": 1.44, "C34–C36": 1.44, "C30–C38": 1.41, "C36–C38": 1.4, "Hf1–N40": 1.9}, "bader_charge_e": -1.44, "bader_charges_e": {"Hf1": 2.12, "C2": 0.31, "N6": -1.02, "C8": 0.32, "C12": 0.31, "N16": -1.2, "C17": 0.29, "C21": 0.29, "N25": -1.2, "C26": 0.3, "C30": -0.06, "C32": -0.18, "C34": -0.25, "C36": -0.13, "C38": -0.06, "N40": -1.44}, "work_function_eV": {"clean": 2.87, "with_it": 2.62}, "d_band_centre_of_the_bonded_atoms_when_clean_eV": 1.44, "largest_move_of_a_slab_atom_Å": 0.34, "wavenumbers_cm-1": "52 66 73 77 93 101 108 115 124 133 136 147 151 164 180 194 202 219 224 228 247 248 252 256 261 274 283 298 311 341 346 375 394 402 432 473 481 591 603 610 665 687 721 731 774 814 848 856 880 896 907 963 971 996 1005 1020 1026 1039 1055 1059 1060 1064 1090 1094 1108 1109 1111 1117 1182 1195 1200 1208 1227 1323 1350 1351 1361 1382 1387 1391 1400 1402 1410 1411 1413 1422 1424 1437 1438 1445 1448 1455 1457 1458 1464 1468 2678 2758 2760 2772 2851 2868 2891 2894 2905 2912 2987 2987 3005 3006 3020 3030 3041 3046 3048 3061 3096 3114 3132 3331", "poses_and_their_eV_above_it_on_the_structures_mesh": [["Hf to 4 Hf and 1 N; N to 1 Hf (×3); C to 1 Hf", 0.0], ["Hf to 4 Hf and 1 N; N to 1 Hf (×3); C to 1 Hf", 0.03], ["Hf to 4 Hf and 1 N; N to 1 Hf (×3); C to 1 Hf", 0.36], ["Hf to 4 Hf and 1 N; N to 1 Hf (×3); C to 1 Hf", 0.43]], "structure_Å": "Hf1 0.00 0.00 2.34; C2 -0.66 1.45 5.29; H3 -1.22 1.54 6.24; H4 0.39 1.70 5.49; H5 -1.07 2.15 4.56; N6 -0.74 0.08 4.74; H7 -1.71 -0.03 4.41; C8 -0.46 -0.91 5.79; H9 -0.61 -1.93 5.40; H10 0.58 -0.81 6.12; H11 -1.12 -0.77 6.67; C12 0.58 3.20 2.73; H13 0.70 3.37 3.81; H14 1.07 4.10 2.25; H15 -0.49 3.18 2.48; N16 1.24 1.96 2.30; C17 2.62 2.02 2.80; H18 3.15 2.92 2.41; H19 2.65 2.09 3.90; H20 3.18 1.12 2.51; C21 -2.43 -2.10 2.86; H22 -2.45 -2.16 3.97; H23 -2.94 -1.18 2.55; H24 -3.00 -2.99 2.50; N25 -1.05 -2.11 2.35; C26 -0.42 -3.34 2.85; H27 0.63 -3.42 2.53; H28 -0.96 -4.24 2.48; H29 -0.45 -3.41 3.95; C30 3.00 -0.58 4.54; H31 2.76 -0.09 5.49; C32 2.11 -1.29 3.72; H33 1.14 -1.67 4.03; C34 2.82 -1.73 2.56; H35 2.56 -2.66 2.04; C36 4.18 -1.29 2.72; H37 5.04 -1.65 2.14; C38 4.27 -0.58 3.92; H39 5.17 -0.09 4.31; N40 -1.65 0.94 2.16; Hf(s) -1.89 1.06 0.19; Hf(s) -1.03 -2.11 0.00; Hf(s) 2.16 -1.34 -0.04; Hf(s) 1.31 1.81 -0.02; N(s) 0.15 -0.15 0.13"}, "run_times": ["a search for a fragment's poses with the learned potential PET-MAD (160 atoms): 2,223 s on 16 vCPUs (AMD EPYC).", "relaxations with a learned potential, and not DFT (160 atoms): 42 s on one shared H100.", "rev-vdW-DF2 relaxation of a slab, 5 runs (120 to 160 atoms): 125 to 1,697 s each on 16 vCPUs (AMD EPYC, Intel Xeon).", "a run of the DFT code that needed more memory, 2 runs (120 to 160 atoms): 345 to 390 s each on 16 vCPUs (AMD EPYC, Intel Xeon).", "rev-vdW-DF2 single point on a slab, with a search for lower electronic states, 2 runs (120 to 160 atoms): 915 to 1,102 s each on 32 vCPUs (AMD EPYC, Intel Xeon).", "r²SCAN+rVV10 single point on a slab, with a search for lower electronic states, 2 runs (120 to 160 atoms): 612 to 994 s each on 16 vCPUs (AMD EPYC, Intel Xeon).", "optB88-vdW single point on a slab, with a search for lower electronic states, 2 runs (120 to 160 atoms): 215 to 323 s each on 16 vCPUs (AMD EPYC, Intel Xeon).", "RPBE single point on a slab, with a search for lower electronic states, 2 runs (120 to 160 atoms): 226 to 313 s each on 16 vCPUs (Intel Xeon).", "rev-vdW-DF2 single point on a slab, with a search for lower electronic states (120 atoms): 122 s on 16 vCPUs (AMD EPYC).", "rev-vdW-DF2 force constants of an adsorbate by finite differences in the DFT code, 7 runs (160 atoms): 1,774 to 2,804 s each on 16 vCPUs (AMD EPYC, Intel Xeon)."]}